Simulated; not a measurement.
{"material": "amorphous In₁₆As₇Se₇₇", "nominal_atomic_percent": {"As": 7.0, "In": 16.0, "Se": 77.0}, "how_its_cells_were_made": "A learned potential (a NEP) cooled 6 melts of about 100 atoms (starting temperature 1200 K) at 0.7 K/ps, under 0.3 GPa, and another, PET-MAD, annealed them. VASP, in r²SCAN+rVV10 without spin, then relaxed each glass's atoms and volume at 0 K. The melts were cooled under a load, which was chosen to bring six trial glasses near their measured densities. So fast a quench leaves more disorder than a real glass has, and the composition may really crystallise or unmix.", "cell": "Number 4 of 6. One cell's values scatter about the glass's.", "atoms_in_the_cell": {"As": 7, "In": 17, "Se": 79}, "structure": {"method": "A learned potential's quench, last relaxed in r²SCAN+rVV10 by our DFT code.", "cubic_cell_side_angstrom": 14.356, "positions_angstrom": {"As": [[13.56, 12.84, 7.57], [6.07, 0.74, 3.6], [9.63, 1.04, 10.17], [12.87, 9.82, 5.87], [0.77, 11.99, 2.92], [2.28, 7.67, 12.8], [1.92, 10.94, 11.58]], "In": [[5.36, 9.57, 11.6], [11.38, 11.61, 10.35], [1.79, 4.76, 0.6], [8.04, 12.25, 11.33], [6.9, 5.42, 6.6], [10.24, 5.19, 11.72], [1.11, 4.32, 10.37], [2.52, 7.69, 9.1], [1.85, 1.73, 13.06], [9.59, 1.35, 2.66], [9.16, 2.34, 6.34], [12.64, 3.38, 0.01], [1.08, 5.36, 6.6], [12.62, 0.07, 3.44], [12.55, 6.78, 8.61], [9.03, 8.13, 9.18], [9.94, 0.1, 13.67]], "Se": [[3.87, 10.04, 2.72], [0.87, 8.81, 10.91], [6.9, 4.4, 10.01], [6.53, 6.57, 9.03], [13.57, 12.65, 14.08], [13.37, 10.33, 13.75], [11.38, 9.03, 10.11], [2.99, 1.43, 9.18], [10.07, 2.59, 0.34], [4.45, 12.22, 2.06], [0.98, 11.26, 7.11], [6.88, 11.32, 4.24], [11.75, 2.56, 3.98], [12.37, 2.84, 8.29], [2.26, 10.68, 4.34], [3.24, 14.01, 12.41], [10.22, 11.87, 12.74], [10.26, 13.81, 4.39], [3.54, 2.67, 0.87], [9.49, 13.19, 9.14], [3.74, 7.58, 5.62], [3.01, 9.83, 13.55], [13.81, 5.74, 0.11], [12.93, 8.47, 2.5], [7.32, 10.11, 9.86], [4.19, 7.16, 11.36], [2.7, 1.49, 2.72], [7.93, 0.61, 11.83], [11.79, 13.14, 1.25], [4.27, 2.25, 4.3], [1.93, 5.2, 4.16], [12.2, 10.43, 3.61], [4.53, 0.91, 10.94], [11.6, 11.52, 6.93], [5.58, 3.14, 7.06], [8.91, 8.93, 2.26], [5.32, 5.65, 14.32], [13.57, 5.94, 10.93], [2.69, 4.11, 12.42], [0.86, 1.71, 10.15], [9.16, 10.8, 3.58], [8.6, 5.47, 1.81], [7.16, 10.54, 0.33], [0.63, 3.52, 3.15], [5.77, 12.16, 7.62], [10.15, 5.7, 9.18], [4.1, 13.54, 6.5], [2.28, 13.29, 7.86], [9.36, 4.9, 6.02], [12.65, 4.34, 2.68], [6.42, 4.55, 1.71], [7.73, 4.56, 12.17], [13.7, 12.62, 10.0], [0.28, 9.29, 1.11], [4.17, 8.92, 7.53], [10.74, 7.07, 13.45], [11.39, 1.15, 7.01], [2.82, 5.05, 8.53], [3.76, 11.03, 10.08], [9.19, 8.43, 12.31], [11.29, 7.91, 6.17], [12.91, 4.6, 6.79], [3.5, 6.77, 1.0], [12.24, 3.32, 11.6], [6.14, 0.84, 1.13], [5.87, 7.01, 4.8], [7.13, 8.41, 13.64], [2.34, 12.72, 1.16], [11.65, 0.89, 11.59], [8.06, 13.77, 1.3], [9.17, 8.8, 6.61], [8.83, 6.88, 3.65], [7.15, 1.59, 7.83], [7.67, 2.53, 4.01], [0.54, 13.87, 4.43], [7.43, 12.7, 6.09], [14.22, 1.36, 0.31], [0.38, 7.77, 7.35], [6.01, 11.84, 13.04]]}}, "density": {"method": "The volume that VASP's r²SCAN+rVV10 gave after the learned potential's quench.", "known_error": "It was about 4% under the measured density in 32 chalcogenide glasses and films.", "g_per_cm3": 4.89}, "thermal_conductivity": {"method": "Calculated by the harmonic theory of Allen and Feldman, in r²SCAN+rVV10 without spin, by our plane-wave PAW DFT code. That relaxed the cell's atoms again at its volume, to 0.003 eV/Å, and found its force constants by perturbation theory, at 300 eV and Γ. They were interpolated to 4×4×4 wavevectors. The long-ranged forces of the Born charges are left out in this cell, where the filled and empty levels at that k-point, which may be a defect's, lie within 0.5 eV, and the levels there are smeared by 0.05 eV. A mode's diffusivity sums its couplings to the others by the heat flux, and we gave that sum's delta function a Gaussian's standard deviation of 0.36 meV, which is four spacings of the lower half of the modes. The modes have Bose–Einstein statistics, and the structure is frozen at every temperature. Anharmonicity, the long free paths of sound waves, any electrons' heat and a film's interfaces are left out.", "known_error": "It usually reads low, and it failed its check on changes. For about 35 chalcogenide glasses and films at room temperature, it gave a median of about 0.75 of the measured value, and 0.6 to 1.15 for eight in ten. Most bulk selenides read about 0.7, as did Ge₂Sb₂Te₅, the best-measured film, while one laboratory's films and two Te-rich glasses mostly read high. It followed the changes among bulk Ge–Ga–Se glasses, but among like tellurides it did worse than assuming none. Other temperatures are unchecked, and many such glasses soften or crystallise below 600 K.", "at_300_k_w_per_m_k": 0.149, "along_x_y_and_z_at_300_k_w_per_m_k": [0.158, 0.142, 0.146], "by_temperature_w_per_m_k": {"100 K": 0.136, "150 K": 0.144, "200 K": 0.147, "250 K": 0.148, "300 K": 0.149, "400 K": 0.15, "500 K": 0.15, "600 K": 0.15}}, "run_times": ["r²SCAN+rVV10 relaxation, perturbation theory and Allen–Feldman sums in our DFT code (103 atoms): 1,034 s on 16 vCPUs (AMD EPYC)."]}